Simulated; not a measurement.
{"formula": "Na2NiS2", "space_group": "Cmc2_1", "property": "electric field gradients and quadrupole couplings", "method": {"name": "r²SCAN", "program": "our DFT code", "known_error": "In our tests on 74 crystals, 83 quadrupole couplings of various elements lay typically 10% from the measured ones, and within 25% four times in five, though small ones can be far off."}, "notes": ["The gradients are for atoms at rest. Vzz is the tensor's principal value of largest size. A coupling is the size of eQVzz/h, for the isotope's tabulated quadrupole moment Q (Stone, IAEA, INDC(NDS)-0833, 2021). A site's number counts its element's sites in the structure's order.", "The gradient at Ni is less sure than the known error says. In our repeats of gradients over 0.3 × 10²¹ V/m² that passed our other checks, our DFT code's and VASP's sizes differed by over a quarter at 17 of 48 sites of Ni and 12 of 44 of Ir, against 4% of all others."], "structure": {"cell": {"a": 3.35, "b": 10.328, "c": 10.736}, "sites": [["Na", "4a", 0, 0.0706, 0], ["Na", "4a", 0, 0.3275, 0.208], ["Ni", "4a", 0, 0.3682, 0.871], ["S", "4a", 0, 0.05, 0.2603], ["S", "4a", 0, 0.2124, 0.4828]], "relaxed_in": "r²SCAN", "starting_structure": "a calculated one from the Open Quantum Materials Database"}, "values": {"sites": {"Na1": {"Vzz_1e21_V_per_m2": 0.95, "asymmetry": 0.41, "Vzz_axis": "along a", "isotope": "23Na", "quadrupole_coupling_size_MHz": 2.4, "highest_NQR_line_MHz": 1.23}, "Na2": {"Vzz_1e21_V_per_m2": -0.43, "asymmetry": 0.39, "Vzz_axis": "at 36° to its shortest bond (to S)", "isotope": "23Na", "quadrupole_coupling_size_MHz": 1.09, "highest_NQR_line_MHz": 0.56}, "Ni": {"Vzz_1e21_V_per_m2": -12.2, "asymmetry": 0.01, "isotope": "61Ni", "quadrupole_coupling_size_MHz": 47.7, "highest_NQR_line_MHz": 23.8}, "S1": {"Vzz_1e21_V_per_m2": -6.57, "asymmetry": 0.29, "isotope": "33S", "quadrupole_coupling_size_MHz": 11.0, "highest_NQR_line_MHz": 5.59}, "S2": {"Vzz_1e21_V_per_m2": -5.87, "asymmetry": 0.26, "isotope": "33S", "quadrupole_coupling_size_MHz": 9.84, "highest_NQR_line_MHz": 4.98}}}, "ground_state": {"method": "r²SCAN", "program": "our DFT code", "energy_above_hull_meV_per_atom": 0, "magnetic_order": "none"}, "notes_on_the_results": {"notes": ["The remaining notes are on the crystal's structure and ground state.", "At its size, the gap in r²SCAN is typically 20 to 40% too narrow, by our tests, and can be under half the real one."]}, "run_times": {"this_property": ["Our DFT code, r²SCAN single point with electric field gradients (10 atoms, 216 k-points): 36 s on 4 vCPUs (Intel Xeon)."]}}